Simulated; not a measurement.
{"formula": "LaPSe", "space_group": "Pnma", "property": "relaxed structure and formation energy", "method": {"name": "r²SCAN+rVV10", "program": "dft", "known_error": "On compounds with a large volume per atom in our tests, it missed measured formation enthalpies by 0.06 eV per atom and volumes by 1.7% on average. Its competing phases and elements may have used any of our builds. Put on one zero, their energies agreed within 0.13 meV per atom in nine of ten, but about one magnetic run in fifty ended in another state."}, "notes": ["A learned potential took the relaxation's first steps, and DFT finished it. No distortion of lower symmetry was looked for, except any that an order of spins or orbitals brings, so the crystal may be unstable against one.", "The hull is built from a list of measured and predicted phases of these elements, in the same method. Most of those were relaxed by a learned potential and then loosely by DFT, which in a few left the potential's cell as it was.", "A label such as La1 counts that element's sites, in the structure's order.", "The formation energy is relative to double hcp La, black P (measured enthalpies usually start from red P or else from white P, which lies higher) and trigonal Se.", "Our list of phases has no other structure of this formula, so none was compared."], "caution": "Some of these results are doubtful; see the notes after them.", "values": {"formation_energy_eV_per_atom": -1.796, "energy_above_hull_meV_per_atom": 0, "cohesive_energy_eV_per_atom": 5.29, "band_gap_eV": 0.7, "gap_is_direct": false, "least_direct_gap_eV": 0.79, "density_g_per_cm3": 5.56, "volume_Å3_per_atom": 24.78, "magnetic_order": "none", "dimensions_of_bonding": 3, "is_polar": false, "nearest_neighbours_Å": {"P–P": 2.24, "La–Se": 2.97}, "neighbours": {"La1": "5 Se at 3.00 to 3.17 Å and 4 P (2 at 3.27 and 2 at 3.34 Å)", "La2": "5 Se at 2.97 to 3.09 Å and 4 P (2 at 3.00 and 2 at 3.30 Å)", "P": "2 P at 2.24 and 2.27 Å (106° apart) and 4 La at 3.00 to 3.34 Å", "Se1": "5 La at 2.98 to 3.17 Å", "Se2": "5 La at 2.97 to 3.09 Å"}, "lowest_mixture_of_other_formulas": [{"formula": "La2Se3", "space_group": "Pnma", "share_of_atoms": 0.556, "formation_energy_eV_per_atom": -2.356, "structure_is_by_analogy": true}, {"formula": "LaP5", "space_group": "P2_1/m", "share_of_atoms": 0.222, "formation_energy_eV_per_atom": -0.697, "structure_is_from": "the Materials Project"}, {"formula": "LaP2", "space_group": "Cc", "share_of_atoms": 0.222, "formation_energy_eV_per_atom": -1.285, "structure_is_from": "the Materials Project"}], "energy_above_that_mixture_meV_per_atom": -46}, "structure": {"cell": {"a": 5.864, "b": 5.751, "c": 17.632}, "sites": [["La", "4c", 0.0175, 0.25, 0.1306], ["La", "4c", 0.4815, 0.25, 0.8542], ["P", "8d", 0.1837, 0.0527, 0.5033], ["Se", "4c", 0.0157, 0.25, 0.3103], ["Se", "4c", 0.4857, 0.25, 0.6791]], "relaxed_in": "r²SCAN+rVV10", "before_relaxation": {"source": "a calculated one from the Alexandria database", "space_group": "Pnma", "cell": {"a": 5.891, "b": 5.775, "c": 17.695}, "sites": [["La", "4c", 0.0155, 0.25, 0.131], ["La", "4c", 0.4831, 0.25, 0.8547], ["P", "8d", 0.1835, 0.0527, 0.5033], ["Se", "4c", 0.0137, 0.25, 0.3106], ["Se", "4c", 0.4872, 0.25, 0.6787]]}}, "notes_on_the_results": {"notes": ["With a gap as narrow as this crystal's, r²SCAN+rVV10 can put the wrong valley lowest, as it does in Ge.", "Through its 4 P and 5 Se, each La shares faces with 4 La, edges with 8 La, and corners with 4 La.", "The relaxed crystal is itself among the listed phases, one built by analogy with a form of LaPS.", "No moments survive from a start with parallel spins.", "The band gap is indirect, from a point near k = (0.43, 0, 0) to Γ. The least direct gap lies at a point near k = (0.48, 0, 0). Here k is in the reciprocal axes of the conventional cell.", "At its size, the gap in r²SCAN+rVV10 is typically 20 to 40% too narrow, by our tests, and can be under half the real one."]}, "run_times": {"relaxation_and_ground_state": ["The learned potential PET-MAD, first guess at the structure, which DFT may not use (24 atoms): 12 s on 4 vCPUs (AMD EPYC).", "r²SCAN+rVV10 single point, 3 runs (24 atoms): from 14 s (18 k-points, spin-polarised) to 20 s (80 k-points) on 16 vCPUs (AMD EPYC), summing to 51 s.", "r²SCAN+rVV10 relaxation (24 atoms, 32 k-points, 6 steps): 44 s on 16 vCPUs (AMD EPYC).", "r²SCAN+rVV10 single point with band energies, 5 runs (24 atoms, 36 k-points): from 11 s (bands at 7 k-points) to 33 s (bands at 69 k-points) on 16 vCPUs (AMD EPYC), summing to 98 s.", "Together these used 52 vCPU-minutes."]}}